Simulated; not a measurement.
{"formula": "ZrIr3Al2", "space_group": "P4/mmm", "property": "optical response and colour of a metal", "method": {"name": "r²SCAN", "program": "dft", "known_error": "In our tests on 21 metals, its reflectance near 633 nm missed the measured one by 4 percentage points in the median, but by 19 to 28 in copper, TiN and AuAl₂, and in an earlier test by 38 in VN."}, "notes": ["The spectrum is that of independent particles, without local fields or spin–orbit coupling. The free electrons' damping isn't calculated, but taken as 0.1 eV. The transitions between bands are smeared by 0.1 eV, and their lifetimes, which would smooth peaks and dips, are left out.", "A reflectance is a flat surface's at normal incidence, and the colour is that of its mirror reflection in daylight. They and ε are means over polarisations. The film is free-standing and has that mean ε, and the sunlight is AM1.5G. The sphere is far smaller than the wavelength, and a value for a range is a mean over photon energy.", "The lowest plasmon is taken as the first energy at which ε₁ rises through zero with an ε₂ under 2, or under 5 if that zero is sharp. The strongest peak of energy loss can lie far higher. Over 8 eV ε₁ often grazes zero, so the plasmon can be many eV wide, and another zero could have counted. Its energy hasn't been tested against measurement."], "values": {"unscreened_plasma_energy_of_free_electrons_eV": 5.94, "least_unscreened_plasma_energy_over_polarisations_eV": 5.88, "polarisation_of_plasmon_and_onset": "none, as they are those of the mean ε", "lowest_plasmon_eV": 22.79, "interband_onset_eV": null, "reflectance_percent": {"450 nm": 50, "550 nm": 48, "633 nm": 42, "650 nm": 41}, "permittivity_at_633_nm": {"ε1": 11, "ε2": 14}, "interband_ε2": {"0.5 eV": 25, "0.75 eV": 12, "1 eV": 6.6, "1.25 eV": 5.3, "1.5 eV": 7.1, "2 eV": 14, "3 eV": 12, "5 eV": 12}, "colour_CIELAB": {"L*": 75, "a*": -4, "b*": -1, "C*": 4}, "sunlight_absorbed_by_an_opaque_piece_percent": 46, "daylight_through_a_10_nm_film_percent": 24, "width_of_hyperbolic_range_eV": 0.0, "absorption_of_a_small_sphere_in_water_um2_per_um3": {"400 to 700 nm": 12, "700 to 1350 nm": 9.7}, "mean_interband_ε2_from_800_to_2500_nm": 10}, "structure": {"cell": {"a": 2.978, "c": 10.005}, "sites": [["Zr", "1a", 0, 0, 0], ["Ir", "1d", 0.5, 0.5, 0.5], ["Ir", "2h", 0.5, 0.5, 0.196], ["Al", "2g", 0, 0, 0.3452]], "relaxed_in": "r²SCAN", "starting_structure": "a calculated one from the Alexandria database"}, "ground_state": {"method": "r²SCAN", "program": "dft", "energy_above_hull_meV_per_atom": 10, "magnetic_order": "none"}, "notes_on_the_results": {"notes": ["The free electrons' plasma energy is 5.94 eV (5.9 across c and 6.1 along c). The mean ε₁ first rises through zero at 1.39 eV, but with an ε₂ of 7.4 that is too damped to count as a plasmon. The lowest zero that is sharp, or has little loss, is the plasmon at 22.79 eV.", "Up to 8 eV, the mean ε₂ of the transitions between bands has a local peak of 20 at 2.4 eV. It is already over 1 at 0.3 eV, the lowest energy that is looked at, so no onset is given. A clear window, in which it stays under 1 just above the plasmon, is looked for only where the plasmon lies under 5 eV.", "Between 0.5 and 5 eV, a small sphere of it in water absorbs with its most prominent peak at 1.28 eV, where its cross-section for each volume is 17 μm² per μm³ and ε is −2.3 + 6.6i for the polarisation that absorbs most. By 5 eV that cross-section has risen further, to 42. The sphere's plasmon needs ε₁ near −3.5 and a small ε₂.", "From 2.57 eV to 3.04 eV, ε₁ is negative for one polarisation and positive for another, and that is the widest of several such stretches. But to count as hyperbolic it has to be larger in size than ε₂ in both, and no such range is 0.05 eV wide. Within that stretch it comes nearest at 2.79 eV, where ε is 3.2 + 16i across c and −3.0 + 16i along c."]}, "run_times": {"this_property": ["r²SCAN single point with independent-particle optics (6 atoms, 600 k-points, 300-point k-mesh for the optics, 84 bands, k·p interpolation between the k-points): 66 s on 4 vCPUs (AMD EPYC)."]}}